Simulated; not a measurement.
{"material": "amorphous Hf₀.₆La₀.₄O₁.₁N₀.₄₇ on GaN", "family": "amorphous insulators on GaN and silicon carbide", "design": {"channel": "GaN", "host": "Hf", "guest": "La", "share": 0.4, "nitrogen": 0.3}, "what": "one cell of amorphous Hf₀.₆La₀.₄O₁.₁N₀.₄₇", "formula": "Hf23La15N17O43", "method": "Quenched from the melt with the learned potential PET-MAD, which also gave the vibrations, and relaxed with its cell in r²SCAN (our DFT code). The gap with vibrations is from one snapshot, so its difference from the gap at rest is noisy. A gap is at Γ. It passes over one filled level for every 20 anions, and up to as many empty ones that are spread over fewer than ten atoms. The optical permittivity is from r²SCAN in VASP.", "check_against_measurements": {"summary": "Barriers for holes were compared with 18 photoemission values from three groups, mostly of simple oxides on GaN. A change of insulator within one group's values was 0.63 eV off, against 1.03 eV for predicting no change, but among the metal oxides alone it was hardly better than predicting no change. Barriers for electrons failed the same check (1.6 eV off, no better than no change), and oxynitrides, the interface's own dipole and the other properties are unchecked.", "properties": {"barrier for holes": {"bar": "missed, with an error in a change of 0.63 eV, where 0.5 was allowed and predicting no change gives 1.03", "least_change_taken_as_resolved": "0.65 eV"}}, "failed": {"barrier for electrons": "an error in a change of 1.63 eV, against a bar of 0.50 and 1.60 for predicting no change"}}, "known_limit": "Against 12 measured cases on GaN and SiC, ten of this method's conduction edges were within about 0.8 eV, as often high as low. MgO's was about 3 eV too low, and that of an oxide of Al and Ti 1.5 eV too high. So a change in the barrier for electrons between insulators was no better than predicting none.", "caveats": ["By our own rule, a cell is partly crystallised if its cations' strongest Bragg peak is over half a perfect crystal's. Glassy ones have 0.15 to 0.4 of it, and some lie between.", "The hybrid's gaps of these glasses can miss those of real films by about 2 eV either way. Silica's is 9.9 eV against a measured 8.9 (Afanas'ev and Stesmans, 2000), and MgO's barriers on GaN are 2.3 eV for holes and 0.1 for electrons, against a measured 1.2 and 2.8 (Supardan and colleagues, 2019)."], "quench_ps": 13.8, "partly_crystallised": false, "density_g_cm3": 7.883, "optical_permittivity_zz": 4.735, "gap_ev": {"r2scan": 2.923, "hse06": 3.702, "dielectric_dependent_pbe0": 4.148, "dielectric_dependent_pbe0_with_vibrations": 4.02}, "cations": {"Hf": {"anions_around": 5.609, "median_bond_angstrom": 2.102}, "La": {"anions_around": 6.933, "median_bond_angstrom": 2.52}}, "largest_force_left_ev_angstrom": 0.051, "structure_from_learned_potential": {"lattice_angstrom": [[11.431, 0.0, 0.0], [0.0, 11.431, 0.0], [0.0, 0.0, 11.431]], "sites_fractional": [["O", 0.999, 0.6232, 0.2529], ["N", 0.5795, 0.8097, 0.3684], ["O", 0.6183, 0.5276, 0.0054], ["N", 0.3676, 0.9216, 0.0579], ["Hf", 0.451, 0.9029, 0.4701], ["La", 0.4981, 0.4264, 0.1706], ["O", 0.147, 0.0086, 0.8248], ["Hf", 0.9458, 0.1831, 0.9537], ["Hf", 0.7718, 0.4511, 0.9304], ["O", 0.0567, 0.2919, 0.8559], ["O", 0.7104, 0.4039, 0.5561], ["Hf", 0.2946, 0.0219, 0.7236], ["O", 0.8539, 0.2674, 0.351], ["O", 0.8392, 0.8503, 0.2419], ["O", 0.3777, 0.4774, 0.9808], ["Hf", 0.4927, 0.5288, 0.8626], ["La", 0.6342, 0.0523, 0.6591], ["O", 0.4544, 0.4241, 0.5055], ["Hf", 0.9239, 0.1688, 0.4844], ["La", 0.6593, 0.2222, 0.3928], ["N", 0.809, 0.2873, 0.9874], ["O", 0.5647, 0.2832, 0.0587], ["La", 0.879, 0.4318, 0.2441], ["N", 0.3126, 0.0121, 0.5478], ["La", 0.1895, 0.8579, 0.973], ["Hf", 0.1686, 0.255, 0.1785], ["La", 0.1787, 0.4665, 0.9185], ["N", 0.7714, 0.1172, 0.5328], ["Hf", 0.9471, 0.0168, 0.1825], ["O", 0.1608, 0.4259, 0.1096], ["O", 0.0075, 0.6102, 0.6365], ["La", 0.2041, 0.574, 0.2551], ["O", 0.0816, 0.7957, 0.4577], ["Hf", 0.4055, 0.7912, 0.1862], ["Hf", 0.487, 0.9181, 0.9254], ["La", 0.9478, 0.7166, 0.0842], ["La", 0.6923, 0.7338, 0.7093], ["N", 0.5807, 0.8287, 0.1106], ["Hf", 0.6874, 0.1517, 0.0665], ["N", 0.7931, 0.735, 0.9234], ["O", 0.4641, 0.2681, 0.3039], ["La", 0.4231, 0.0934, 0.1848], ["Hf", 0.8211, 0.9213, 0.8944], ["Hf", 0.322, 0.483, 0.607], ["Hf", 0.0886, 0.4207, 0.479], ["N", 0.867, 0.8449, 0.711], ["O", 0.2514, 0.7195, 0.1286], ["O", 0.4259, 0.6178, 0.2568], ["O", 0.8434, 0.5337, 0.7807], ["O", 0.9759, 0.0512, 0.3536], ["O", 0.3534, 0.9023, 0.3133], ["N", 0.06, 0.0886, 0.597], ["N", 0.51, 0.5854, 0.6716], ["O", 0.9047, 0.0697, 0.8151], ["N", 0.6583, 0.082, 0.2278], ["Hf", 0.671, 0.9016, 0.2474], ["Hf", 0.9641, 0.7039, 0.7905], ["O", 0.245, 0.1463, 0.2999], ["O", 0.6562, 0.9264, 0.8346], ["La", 0.9028, 0.7233, 0.4127], ["O", 0.5332, 0.8507, 0.6284], ["N", 0.8324, 0.0359, 0.0369], ["N", 0.0331, 0.1649, 0.1114], ["O", 0.6698, 0.4777, 0.2866], ["La", 0.5767, 0.602, 0.4187], ["O", 0.0625, 0.899, 0.1486], ["O", 0.8517, 0.53, 0.0623], ["O", 0.3076, 0.2246, 0.0704], ["O", 0.9311, 0.5108, 0.439], ["O", 0.2718, 0.1916, 0.7553], ["O", 0.3419, 0.8615, 0.8127], ["O", 0.331, 0.7673, 0.5482], ["O", 0.9883, 0.8518, 0.9118], ["N", 0.2082, 0.5566, 0.4786], ["O", 0.4523, 0.0516, 0.7991], ["O", 0.5287, 0.0579, 0.4598], ["Hf", 0.1615, 0.7009, 0.58], ["Hf", 0.1059, 0.24, 0.6895], ["O", 0.2673, 0.6166, 0.7208], ["N", 0.9698, 0.3306, 0.5937], ["O", 0.5307, 0.2293, 0.6327], ["N", 0.5185, 0.7158, 0.8786], ["Hf", 0.0121, 0.9638, 0.7186], ["O", 0.1045, 0.8033, 0.7168], ["Hf", 0.643, 0.7028, 0.0049], ["Hf", 0.4107, 0.7346, 0.7041], ["La", 0.4261, 0.2349, 0.8946], ["Hf", 0.5671, 0.3957, 0.6485], ["N", 0.2151, 0.3412, 0.5852], ["O", 0.1085, 0.3588, 0.3211], ["O", 0.5511, 0.0721, 0.9954], ["O", 0.0666, 0.6332, 0.922], ["Hf", 0.8607, 0.4823, 0.6017], ["O", 0.7618, 0.6373, 0.5403], ["O", 0.623, 0.4079, 0.8197], ["La", 0.3676, 0.2124, 0.4814], ["La", 0.1648, 0.9789, 0.403], ["O", 0.3974, 0.405, 0.7603]]}, "structure_after_r2scan": {"lattice_angstrom": [[11.68, -0.014, -0.123], [-0.014, 11.462, 0.025], [-0.123, 0.025, 11.196]], "sites_fractional": [["O", 0.0019, 0.6183, 0.2514], ["N", 0.5555, 0.8104, 0.3498], ["O", 0.605, 0.5243, 0.0038], ["N", 0.377, 0.9173, 0.0595], ["Hf", 0.4396, 0.9026, 0.4659], ["La", 0.4872, 0.4219, 0.1668], ["O", 0.1542, 0.0044, 0.8252], ["Hf", 0.9479, 0.1921, 0.9512], ["Hf", 0.7596, 0.4501, 0.9321], ["O", 0.0623, 0.2944, 0.8579], ["O", 0.7091, 0.406, 0.5577], ["Hf", 0.2986, 0.0194, 0.7269], ["O", 0.8495, 0.2683, 0.3465], ["O", 0.8272, 0.8282, 0.2532], ["O", 0.3756, 0.4764, 0.9736], ["Hf", 0.4914, 0.53, 0.8605], ["La", 0.6267, 0.0497, 0.6506], ["O", 0.4484, 0.424, 0.499], ["Hf", 0.9187, 0.1695, 0.4849], ["La", 0.656, 0.2277, 0.3907], ["N", 0.8173, 0.2981, 0.9976], ["O", 0.5757, 0.2862, 0.0568], ["La", 0.8644, 0.437, 0.2415], ["N", 0.3117, 0.0126, 0.5482], ["La", 0.1958, 0.8538, 0.9748], ["Hf", 0.1758, 0.2565, 0.1774], ["La", 0.1798, 0.4717, 0.9146], ["N", 0.7692, 0.117, 0.5318], ["Hf", 0.9548, 0.029, 0.1789], ["O", 0.1761, 0.4259, 0.1097], ["O", 0.0045, 0.61, 0.6403], ["La", 0.2026, 0.5767, 0.2537], ["O", 0.0814, 0.8032, 0.4748], ["Hf", 0.4151, 0.787, 0.193], ["Hf", 0.4953, 0.9125, 0.9293], ["La", 0.9449, 0.728, 0.0914], ["La", 0.6941, 0.7379, 0.7079], ["N", 0.5885, 0.8257, 0.1019], ["Hf", 0.688, 0.1505, 0.0684], ["N", 0.795, 0.7452, 0.9172], ["O", 0.4636, 0.2654, 0.3035], ["La", 0.4251, 0.0897, 0.1906], ["Hf", 0.8257, 0.9286, 0.8888], ["Hf", 0.3217, 0.4822, 0.6025], ["Hf", 0.0849, 0.4215, 0.4778], ["N", 0.8738, 0.8472, 0.7055], ["O", 0.2592, 0.7198, 0.1292], ["O", 0.4277, 0.6099, 0.2569], ["O", 0.837, 0.5307, 0.7847], ["O", 0.972, 0.0546, 0.3536], ["O", 0.3398, 0.897, 0.3115], ["N", 0.0596, 0.0882, 0.5943], ["N", 0.5117, 0.5854, 0.6625], ["O", 0.9177, 0.0738, 0.8136], ["N", 0.6561, 0.0785, 0.2283], ["Hf", 0.6698, 0.8976, 0.247], ["Hf", 0.9623, 0.705, 0.7955], ["O", 0.2464, 0.1465, 0.3015], ["O", 0.6631, 0.9355, 0.8295], ["La", 0.9096, 0.7196, 0.4232], ["O", 0.5329, 0.8473, 0.6208], ["N", 0.8353, 0.0424, 0.0364], ["N", 0.0417, 0.1669, 0.1064], ["O", 0.6622, 0.467, 0.2899], ["La", 0.5765, 0.5996, 0.4186], ["O", 0.0611, 0.9023, 0.1603], ["O", 0.81, 0.5575, 0.0679], ["O", 0.3157, 0.2265, 0.0731], ["O", 0.9268, 0.5074, 0.439], ["O", 0.2744, 0.1889, 0.7551], ["O", 0.3487, 0.8577, 0.8151], ["O", 0.3249, 0.7686, 0.5507], ["O", 0.9897, 0.8563, 0.9178], ["N", 0.2, 0.559, 0.4812], ["O", 0.4558, 0.0495, 0.7971], ["O", 0.5184, 0.0551, 0.448], ["Hf", 0.1626, 0.7003, 0.5911], ["Hf", 0.108, 0.2374, 0.6897], ["O", 0.2771, 0.6125, 0.7277], ["N", 0.9694, 0.3291, 0.5953], ["O", 0.5344, 0.2292, 0.6211], ["N", 0.532, 0.7151, 0.8732], ["Hf", 0.0176, 0.9616, 0.7181], ["O", 0.1068, 0.7963, 0.7331], ["Hf", 0.6584, 0.6942, 0.0089], ["Hf", 0.4169, 0.7346, 0.7027], ["La", 0.4299, 0.2332, 0.8938], ["Hf", 0.565, 0.3965, 0.6441], ["N", 0.2114, 0.3437, 0.588], ["O", 0.1104, 0.3575, 0.3201], ["O", 0.5527, 0.0725, 0.9966], ["O", 0.0592, 0.6302, 0.9326], ["Hf", 0.8598, 0.4785, 0.6045], ["O", 0.7622, 0.6385, 0.5371], ["O", 0.6207, 0.4059, 0.8185], ["La", 0.3653, 0.2112, 0.483], ["La", 0.159, 0.9793, 0.4015], ["O", 0.4049, 0.4, 0.7518]]}, "run_times": ["r²SCAN and HSE06 on the channel's crystal in our DFT code (4 atoms): 11 s on 16 vCPUs (Intel Xeon).", "melt, quench and vibrations of the glass with PET-MAD, 6 runs (98 atoms): 682 to 764 s each on 4 vCPUs (Intel Xeon).", "r²SCAN relaxation of the glass in our DFT code, 6 runs (98 atoms): 229 to 526 s each on 16 vCPUs (Intel Xeon).", "levels of the glass in our DFT code, once with HSE06 and twice with dielectric-dependent PBE0, 6 runs (98 atoms): 646 to 1,041 s each on 16 vCPUs (Intel Xeon).", "melt and quench of the insulator on the channel with PET-MAD, 10 runs (278 atoms): 1,190 to 1,556 s each on 16 vCPUs (AMD EPYC).", "r²SCAN relaxation of the stack in our DFT code, 10 runs (368 atoms): 629 to 1,324 s each on 16 vCPUs (AMD EPYC, Intel Xeon)."]}